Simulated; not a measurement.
{"material": "amorphous Sc₂O₃ on Ga₂AsP", "family": "amorphous insulators on silicon, germanium and other cubic channels", "design": {"channel": "Ga2AsP", "host": "Sc", "guest": null, "share": 0.3, "nitrogen": 0}, "what": "one periodic stack of amorphous Sc₂O₃ and Ga₂AsP(001), with two interfaces", "formula": "Ga48Sc52As20O90P20", "method": "A stack is periodic, with two abrupt interfaces on Ga₂AsP(001), and has no native oxide, interlayer, hydrogen or fixed charge. Both of the channel's faces end in Ga. The insulator has just enough extra anions to take the electrons of the faces' cut bonds. The channel is an unstrained, ordered cell of eight atoms, and not a random alloy. The insulator was melted and quenched between the faces by the learned potential PET-MAD, with every mass set to 25 u, under restraints that keep the channel whole, its back bonds free of anions, the anions apart and the film unpolarised. Then r²SCAN relaxed it for up to about eight steps at one k-point, with the channel's inner planes held, and lined up the two sides by the potentials at their atoms. The insulator's edges are medians over 6 cells of the glass alone, which PET-MAD quenched and r²SCAN relaxed. They are from PBE0 with 1/ε∞ of exact exchange, in one snapshot of PET-MAD's zero-point and 300 K vibrations. The channel's edges are HSE06's at r²SCAN's lattice, with the valence edge raised as spin–orbit coupling raises r²SCAN's. The code is our DFT code, but for the channel's lattice and spin–orbit shift and the glass's ε∞, which are VASP's.", "check_against_measurements": {"summary": "This method failed its check, against internal photoemission from one group on 12 channels and photoemission from seven groups on silicon. Between channels, a change in the insulator's conduction edge over the channel's valence edge was 0.68 eV off (root mean square), where 0.5 was allowed and predicting no change gives 0.70. A change of insulator was 0.69 eV off for electrons, against 0.64, and 0.87 for holes, against 0.92. Without silica, both were about twice as far off as predicting no change. Against internal photoemission, the conduction edges of insulators other than silica lay 0.5 eV too low on silicon, on average, and 0.5 eV too high on germanium. Barriers for holes were 0.7 eV too high on average, and Al₂O₃'s and HfO₂'s on silicon 0.9 to 2.3 eV too high. Nine of the alloy channels weren't compared, SiGe among them. The channel's gap, which the barrier for electrons subtracts, is unchecked, as are the density, the permittivity and the bonds.", "properties": {}}, "caveats": ["The potential feels no long-range field, and it sets where the ions near the interface end up, and so the interface's dipole. Melting eight pairs again in r²SCAN moved their mean barriers by up to 0.7 eV, and the standard errors leave that out.", "A stack has a gap if r²SCAN gives it over 0.3 eV at its one k-point. The others are averaged in, and the mean is unsound if they are the majority.", "By our own rule, a cell is partly crystallised if its cations' strongest Bragg peak is over half a perfect crystal's. Glassy ones have 0.15 to 0.4 of it, and some lie between.", "The hybrid's gaps of these glasses can miss those of real films by about 2 eV either way. Silica's is 9.9 eV against a measured 8.9 (Afanas'ev and Stesmans, 2000)."], "this_stack": {"electron_barrier_ev": 1.455, "hole_barrier_ev": 2.507, "r2scan_gap_at_one_k_point_ev": 1.927}, "mean_of_all_stacks": {"electron_barrier_ev": 1.44, "hole_barrier_ev": 2.522, "percent_with_a_gap": 100.0}, "partly_crystallised": false, "strongest_bragg_peak_of_the_cations": 0.188, "mean_atom_of_the_channel_faces": {"bonds_to_insulator_anions": 2.0, "bonds_to_insulator_cations": 0.312, "bonds_along_the_face": 0.0, "share_with_under_four_bonds": 0.0}, "largest_force_left_ev_angstrom": 0.026, "quench_ps": 13.8, "structure_from_learned_potential": {"lattice_angstrom": [[11.115, 0.0, 0.0], [0.0, 11.115, 0.0], [0.0, 0.0, 32.37]], "sites_fractional": [["Ga", 0.9824, 0.9668, 0.4317], ["Ga", 0.249, 0.261, 0.4211], ["Ga", 0.9883, 0.465, 0.4314], ["Ga", 0.2783, 0.7701, 0.4251], ["Ga", 0.5104, 0.9937, 0.427], ["Ga", 0.7647, 0.2645, 0.4327], ["Ga", 0.4827, 0.461, 0.4353], ["Ga", 0.7515, 0.7787, 0.4333], ["P", 0.1182, 0.3762, 0.3814], ["As", 0.3798, 0.1243, 0.3866], ["P", 0.1241, 0.8689, 0.3879], ["As", 0.384, 0.6137, 0.3882], ["P", 0.6243, 0.368, 0.3894], ["As", 0.878, 0.1207, 0.3902], ["P", 0.6356, 0.8801, 0.3835], ["As", 0.8707, 0.6224, 0.3935], ["Ga", 0.0011, 0.2443, 0.3427], ["Ga", 0.2441, 0.9985, 0.3443], ["Ga", 0.9999, 0.7424, 0.3456], ["Ga", 0.2466, 0.5036, 0.3431], ["Ga", 0.5068, 0.2501, 0.3434], ["Ga", 0.7513, 0.0063, 0.3426], ["Ga", 0.5063, 0.7473, 0.3444], ["Ga", 0.7446, 0.5013, 0.3462], ["P", 0.125, 0.125, 0.3005], ["As", 0.375, 0.375, 0.3005], ["P", 0.125, 0.625, 0.3005], ["As", 0.375, 0.875, 0.3005], ["P", 0.625, 0.125, 0.3005], ["As", 0.875, 0.375, 0.3005], ["P", 0.625, 0.625, 0.3005], ["As", 0.875, 0.875, 0.3005], ["Ga", 0.0044, 0.0, 0.2575], ["Ga", 0.2456, 0.25, 0.2575], ["Ga", 0.0044, 0.5, 0.2575], ["Ga", 0.2456, 0.75, 0.2575], ["Ga", 0.5044, 0.0, 0.2575], ["Ga", 0.7456, 0.25, 0.2575], ["Ga", 0.5044, 0.5, 0.2575], ["Ga", 0.7456, 0.75, 0.2575], ["P", 0.125, 0.375, 0.2146], ["As", 0.375, 0.125, 0.2146], ["P", 0.125, 0.875, 0.2146], ["As", 0.375, 0.625, 0.2146], ["P", 0.625, 0.375, 0.2146], ["As", 0.875, 0.125, 0.2146], ["P", 0.625, 0.875, 0.2146], ["As", 0.875, 0.625, 0.2146], ["Ga", 0.0044, 0.25, 0.1717], ["Ga", 0.2456, 0.0, 0.1717], ["Ga", 0.0044, 0.75, 0.1717], ["Ga", 0.2456, 0.5, 0.1717], ["Ga", 0.5044, 0.25, 0.1717], ["Ga", 0.7456, 0.0, 0.1717], ["Ga", 0.5044, 0.75, 0.1717], ["Ga", 0.7456, 0.5, 0.1717], ["P", 0.125, 0.125, 0.1288], ["As", 0.375, 0.375, 0.1288], ["P", 0.125, 0.625, 0.1288], ["As", 0.375, 0.875, 0.1288], ["P", 0.625, 0.125, 0.1288], ["As", 0.875, 0.375, 0.1288], ["P", 0.625, 0.625, 0.1288], ["As", 0.875, 0.875, 0.1288], ["Ga", 0.003, 0.0029, 0.083], ["Ga", 0.2454, 0.249, 0.0858], ["Ga", 0.0041, 0.4957, 0.0831], ["Ga", 0.2421, 0.7487, 0.087], ["Ga", 0.5074, 0.0003, 0.0882], ["Ga", 0.7514, 0.2518, 0.0816], ["Ga", 0.5073, 0.499, 0.0853], ["Ga", 0.7508, 0.7444, 0.0885], ["P", 0.125, 0.3625, 0.0384], ["As", 0.3839, 0.1258, 0.0459], ["P", 0.1278, 0.8692, 0.0416], ["As", 0.3707, 0.6253, 0.0454], ["P", 0.6298, 0.384, 0.0378], ["As", 0.8811, 0.1272, 0.0341], ["P", 0.6267, 0.8688, 0.0491], ["As", 0.8768, 0.6322, 0.0411], ["Ga", 0.0535, 0.2111, 0.9871], ["Ga", 0.2686, 0.9854, 0.0054], ["Ga", 0.9885, 0.7718, 0.9961], ["Ga", 0.2741, 0.4734, 0.004], ["Ga", 0.4917, 0.2627, 0.0005], ["Ga", 0.7584, 0.9625, 0.0041], ["Ga", 0.4917, 0.7638, 0.006], ["Ga", 0.7164, 0.5531, 0.9983], ["Sc", 0.1505, 0.1175, 0.909], ["O", 0.3993, 0.9788, 0.8929], ["O", 0.5806, 0.646, 0.9779], ["O", 0.5583, 0.288, 0.7383], ["Sc", 0.1209, 0.0212, 0.6333], ["Sc", 0.6642, 0.0809, 0.5234], ["O", 0.7179, 0.2721, 0.8059], ["O", 0.5183, 0.9582, 0.7137], ["Sc", 0.3617, 0.1532, 0.5649], ["O", 0.7045, 0.9064, 0.8111], ["Sc", 0.0357, 0.0765, 0.8055], ["O", 0.9871, 0.0461, 0.9016], ["Sc", 0.6289, 0.2591, 0.9034], ["O", 0.9771, 0.225, 0.5423], ["O", 0.7717, 0.9863, 0.7174], ["O", 0.5097, 0.7381, 0.8093], ["O", 0.8813, 0.0989, 0.8284], ["O", 0.6025, 0.4686, 0.7946], ["O", 0.8043, 0.4826, 0.5421], ["O", 0.3483, 0.3714, 0.4507], ["Sc", 0.0083, 0.3627, 0.7723], ["Sc", 0.1553, 0.6112, 0.8275], ["Sc", 0.5544, 0.5276, 0.6649], ["Sc", 0.3462, 0.3992, 0.9167], ["Sc", 0.7215, 0.369, 0.7452], ["O", 0.0794, 0.7758, 0.5371], ["O", 0.1756, 0.0879, 0.9719], ["O", 0.0569, 0.0053, 0.5703], ["O", 0.6642, 0.6803, 0.6421], ["O", 0.0306, 0.1826, 0.7512], ["O", 0.0388, 0.2541, 0.9321], ["O", 0.886, 0.8885, 0.9762], ["O", 0.3941, 0.9457, 0.8119], ["O", 0.122, 0.9891, 0.697], ["O", 0.2045, 0.4335, 0.6276], ["Sc", 0.306, 0.2842, 0.6491], ["O", 0.1825, 0.0846, 0.8438], ["O", 0.658, 0.7641, 0.7456], ["Sc", 0.6319, 0.1213, 0.7182], ["O", 0.5501, 0.4904, 0.4849], ["Sc", 0.6801, 0.5798, 0.507], ["O", 0.2397, 0.2689, 0.5427], ["O", 0.1458, 0.6961, 0.7738], ["O", 0.302, 0.1026, 0.6221], ["O", 0.5835, 0.0902, 0.7799], ["O", 0.1963, 0.6951, 0.6948], ["Sc", 0.3955, 0.8179, 0.8577], ["O", 0.539, 0.1809, 0.953], ["O", 0.752, 0.2194, 0.571], ["O", 0.4745, 0.6745, 0.6995], ["O", 0.0135, 0.4807, 0.716], ["Sc", 0.0844, 0.8146, 0.7306], ["O", 0.4278, 0.4033, 0.6749], ["O", 0.3503, 0.2618, 0.7997], ["O", 0.2828, 0.7318, 0.4809], ["O", 0.0912, 0.5045, 0.4741], ["O", 0.5367, 0.1248, 0.5631], ["Sc", 0.5302, 0.6146, 0.763], ["O", 0.3509, 0.1677, 0.7], ["O", 0.9332, 0.0637, 0.6421], ["Sc", 0.0603, 0.4016, 0.6612], ["O", 0.4007, 0.8745, 0.4381], ["Sc", 0.1556, 0.6411, 0.5071], ["O", 0.2732, 0.0268, 0.5327], ["O", 0.0413, 0.0071, 0.4828], ["O", 0.7828, 0.3454, 0.8844], ["Sc", 0.9105, 0.2135, 0.8801], ["O", 0.674, 0.9604, 0.9544], ["Sc", 0.4351, 0.0328, 0.6621], ["Sc", 0.6688, 0.7621, 0.849], ["Sc", 0.7068, 0.093, 0.8282], ["O", 0.1485, 0.4575, 0.7921], ["O", 0.4726, 0.8575, 0.641], ["Sc", 0.7554, 0.4408, 0.8315], ["O", 0.6427, 0.7332, 0.4741], ["O", 0.9883, 0.9286, 0.7695], ["O", 0.7289, 0.5975, 0.8644], ["Sc", 0.9538, 0.8997, 0.5208], ["Sc", 0.5975, 0.7988, 0.6874], ["O", 0.0329, 0.2803, 0.8321], ["Sc", 0.2106, 0.3284, 0.8371], ["Sc", 0.8677, 0.5806, 0.6984], ["O", 0.5385, 0.1847, 0.8564], ["O", 0.3719, 0.3573, 0.9794], ["O", 0.5618, 0.984, 0.4822], ["O", 0.8711, 0.3743, 0.458], ["Sc", 0.8812, 0.6491, 0.9045], ["O", 0.8777, 0.857, 0.4601], ["O", 0.7697, 0.5557, 0.9442], ["Sc", 0.5295, 0.7416, 0.5936], ["Sc", 0.1236, 0.1336, 0.5187], ["Sc", 0.5362, 0.2799, 0.8014], ["O", 0.5766, 0.1391, 0.6555], ["O", 0.2866, 0.2449, 0.8903], ["Sc", 0.3321, 0.4738, 0.5882], ["Sc", 0.2324, 0.8733, 0.5586], ["Sc", 0.3231, 0.7395, 0.6558], ["O", 0.8574, 0.452, 0.7801], ["O", 0.4182, 0.8116, 0.5499], ["Sc", 0.3838, 0.3496, 0.7318], ["O", 0.0233, 0.6945, 0.9472], ["O", 0.3726, 0.5202, 0.7549], ["Sc", 0.8361, 0.9603, 0.9174], ["Sc", 0.1608, 0.6294, 0.9128], ["O", 0.792, 0.2268, 0.7133], ["O", 0.4127, 0.6178, 0.6169], ["O", 0.809, 0.984, 0.5456], ["Sc", 0.5377, 0.9115, 0.776], ["O", 0.694, 0.5151, 0.7093], ["O", 0.2563, 0.5249, 0.5368], ["O", 0.4188, 0.3142, 0.5976], ["O", 0.6489, 0.6538, 0.5604], ["Sc", 0.5063, 0.0016, 0.9415], ["O", 0.2451, 0.4812, 0.8699], ["O", 0.023, 0.6021, 0.8701], ["O", 0.2451, 0.7279, 0.8689], ["O", 0.1548, 0.2334, 0.4668], ["O", 0.5399, 0.7465, 0.8918], ["O", 0.6443, 0.4292, 0.6202], ["Sc", 0.8175, 0.8603, 0.757], ["Sc", 0.838, 0.316, 0.5218], ["O", 0.9179, 0.7448, 0.719], ["Sc", 0.1993, 0.5529, 0.7363], ["O", 0.1125, 0.2171, 0.6589], ["Sc", 0.3659, 0.0969, 0.8445], ["Sc", 0.6005, 0.2517, 0.6063], ["O", 0.5257, 0.4263, 0.907], ["Sc", 0.7616, 0.5459, 0.6005], ["O", 0.2216, 0.8596, 0.6204], ["Sc", 0.1758, 0.1629, 0.7139], ["Sc", 0.2244, 0.3816, 0.4965], ["Sc", 0.6046, 0.5872, 0.9166], ["Sc", 0.9103, 0.0926, 0.7026], ["O", 0.723, 0.209, 0.4848], ["O", 0.9074, 0.5121, 0.6421], ["O", 0.2543, 0.5339, 0.9516], ["O", 0.813, 0.8079, 0.8875], ["O", 0.4032, 0.8956, 0.9811], ["O", 0.7459, 0.1121, 0.8933], ["Sc", 0.4762, 0.8167, 0.4914], ["O", 0.2086, 0.3585, 0.7128], ["Sc", 0.896, 0.1053, 0.5826]]}, "structure_after_r2scan": {"lattice_angstrom": [[11.115, 0.0, 0.0], [0.0, 11.115, 0.0], [0.0, 0.0, 32.37]], "sites_fractional": [["Ga", 0.9802, 0.9715, 0.4318], ["Ga", 0.2464, 0.2682, 0.4212], ["Ga", 0.985, 0.4714, 0.4311], ["Ga", 0.2792, 0.7744, 0.4235], ["Ga", 0.5085, 1.0, 0.4271], ["Ga", 0.7635, 0.2719, 0.4332], ["Ga", 0.4822, 0.4653, 0.4346], ["Ga", 0.7483, 0.784, 0.4341], ["P", 0.1155, 0.3809, 0.3809], ["As", 0.3769, 0.1292, 0.3871], ["P", 0.1221, 0.8726, 0.3878], ["As", 0.3844, 0.6172, 0.3876], ["P", 0.6233, 0.3707, 0.3888], ["As", 0.8766, 0.1255, 0.3906], ["P", 0.6344, 0.8854, 0.3836], ["As", 0.8673, 0.6271, 0.3935], ["Ga", 0.0016, 0.2453, 0.3428], ["Ga", 0.2445, 0.0001, 0.3444], ["Ga", 1.0, 0.7438, 0.3456], ["Ga", 0.2474, 0.5049, 0.3429], ["Ga", 0.5068, 0.2507, 0.3434], ["Ga", 0.7527, 0.0085, 0.3427], ["Ga", 0.5081, 0.7497, 0.3444], ["Ga", 0.7443, 0.5025, 0.3461], ["P", 0.125, 0.125, 0.3005], ["As", 0.375, 0.375, 0.3005], ["P", 0.125, 0.625, 0.3005], ["As", 0.375, 0.875, 0.3005], ["P", 0.625, 0.125, 0.3005], ["As", 0.875, 0.375, 0.3005], ["P", 0.625, 0.625, 0.3005], ["As", 0.875, 0.875, 0.3005], ["Ga", 0.0044, 0.0, 0.2575], ["Ga", 0.2456, 0.25, 0.2575], ["Ga", 0.0044, 0.5, 0.2575], ["Ga", 0.2456, 0.75, 0.2575], ["Ga", 0.5044, 0.0, 0.2575], ["Ga", 0.7456, 0.25, 0.2575], ["Ga", 0.5044, 0.5, 0.2575], ["Ga", 0.7456, 0.75, 0.2575], ["P", 0.125, 0.375, 0.2146], ["As", 0.375, 0.125, 0.2146], ["P", 0.125, 0.875, 0.2146], ["As", 0.375, 0.625, 0.2146], ["P", 0.625, 0.375, 0.2146], ["As", 0.875, 0.125, 0.2146], ["P", 0.625, 0.875, 0.2146], ["As", 0.875, 0.625, 0.2146], ["Ga", 0.0044, 0.25, 0.1717], ["Ga", 0.2456, 0.0, 0.1717], ["Ga", 0.0044, 0.75, 0.1717], ["Ga", 0.2456, 0.5, 0.1717], ["Ga", 0.5044, 0.25, 0.1717], ["Ga", 0.7456, 0.0, 0.1717], ["Ga", 0.5044, 0.75, 0.1717], ["Ga", 0.7456, 0.5, 0.1717], ["P", 0.125, 0.125, 0.1288], ["As", 0.375, 0.375, 0.1288], ["P", 0.125, 0.625, 0.1288], ["As", 0.375, 0.875, 0.1288], ["P", 0.625, 0.125, 0.1288], ["As", 0.875, 0.375, 0.1288], ["P", 0.625, 0.625, 0.1288], ["As", 0.875, 0.875, 0.1288], ["Ga", 0.0015, 0.0039, 0.083], ["Ga", 0.2435, 0.2501, 0.0858], ["Ga", 0.0025, 0.497, 0.0831], ["Ga", 0.2404, 0.7496, 0.0869], ["Ga", 0.5064, 0.0013, 0.0882], ["Ga", 0.7495, 0.2531, 0.0814], ["Ga", 0.5058, 0.5006, 0.0852], ["Ga", 0.7494, 0.7452, 0.088], ["P", 0.1213, 0.3631, 0.0387], ["As", 0.3809, 0.126, 0.0458], ["P", 0.124, 0.8693, 0.0414], ["As", 0.3675, 0.6252, 0.0452], ["P", 0.6265, 0.3851, 0.0375], ["As", 0.8777, 0.127, 0.0339], ["P", 0.623, 0.8686, 0.0486], ["As", 0.8739, 0.6322, 0.0402], ["Ga", 0.0485, 0.2127, 0.9875], ["Ga", 0.2635, 0.9875, 0.0054], ["Ga", 0.9833, 0.774, 0.9951], ["Ga", 0.2692, 0.4742, 0.0039], ["Ga", 0.4858, 0.2639, 0.0003], ["Ga", 0.7535, 0.9635, 0.0034], ["Ga", 0.4866, 0.7647, 0.0057], ["Ga", 0.7108, 0.5548, 0.9975], ["Sc", 0.1432, 0.1216, 0.9093], ["O", 0.3892, 0.9838, 0.8932], ["O", 0.5752, 0.6474, 0.9774], ["O", 0.544, 0.2913, 0.7387], ["Sc", 0.106, 0.0289, 0.6339], ["Sc", 0.6547, 0.0928, 0.5235], ["O", 0.7106, 0.279, 0.8036], ["O", 0.5083, 0.9671, 0.7135], ["Sc", 0.3498, 0.1681, 0.566], ["O", 0.6948, 0.9138, 0.8113], ["Sc", 0.0241, 0.0787, 0.8059], ["O", 0.9819, 0.0496, 0.8997], ["Sc", 0.6212, 0.2639, 0.904], ["O", 0.9667, 0.2357, 0.5426], ["O", 0.7657, 0.0005, 0.7193], ["O", 0.503, 0.7436, 0.8093], ["O", 0.8708, 0.1059, 0.8285], ["O", 0.5899, 0.472, 0.7961], ["O", 0.795, 0.494, 0.5446], ["O", 0.346, 0.3788, 0.45], ["Sc", 0.9947, 0.3693, 0.7735], ["Sc", 0.1485, 0.613, 0.8275], ["Sc", 0.5339, 0.535, 0.6657], ["Sc", 0.3387, 0.402, 0.9168], ["Sc", 0.7038, 0.3747, 0.7445], ["O", 0.0802, 0.7913, 0.5352], ["O", 0.169, 0.0899, 0.972], ["O", 0.0462, 0.0162, 0.5699], ["O", 0.6435, 0.687, 0.6415], ["O", 0.0168, 0.1896, 0.7526], ["O", 0.0305, 0.2566, 0.9325], ["O", 0.8823, 0.892, 0.9754], ["O", 0.3859, 0.9512, 0.8124], ["O", 0.103, 0.9962, 0.6977], ["O", 0.1853, 0.437, 0.6285], ["Sc", 0.291, 0.2932, 0.6515], ["O", 0.1743, 0.1007, 0.8423], ["O", 0.6463, 0.7755, 0.7446], ["Sc", 0.6205, 0.1274, 0.718], ["O", 0.5533, 0.49, 0.4838], ["Sc", 0.6733, 0.5878, 0.5082], ["O", 0.2309, 0.2875, 0.5433], ["O", 0.1341, 0.699, 0.7741], ["O", 0.2858, 0.1133, 0.6227], ["O", 0.5742, 0.0961, 0.78], ["O", 0.1809, 0.7014, 0.6952], ["Sc", 0.3886, 0.8214, 0.8577], ["O", 0.5332, 0.1819, 0.9529], ["O", 0.741, 0.2294, 0.5711], ["O", 0.4565, 0.6846, 0.6997], ["O", 0.0073, 0.4881, 0.718], ["Sc", 0.07, 0.8179, 0.7315], ["O", 0.4131, 0.4085, 0.6772], ["O", 0.3419, 0.2684, 0.7999], ["O", 0.2868, 0.7346, 0.479], ["O", 0.0887, 0.5175, 0.4726], ["O", 0.5246, 0.1395, 0.5627], ["Sc", 0.5218, 0.6185, 0.7623], ["O", 0.3357, 0.1711, 0.7011], ["O", 0.9186, 0.0679, 0.6412], ["Sc", 0.0417, 0.4078, 0.6629], ["O", 0.3993, 0.8804, 0.4369], ["Sc", 0.153, 0.6547, 0.5053], ["O", 0.263, 0.0429, 0.5332], ["O", 0.0346, 0.0201, 0.4826], ["O", 0.7719, 0.3505, 0.8827], ["Sc", 0.9022, 0.2206, 0.8804], ["O", 0.6678, 0.9623, 0.9541], ["Sc", 0.4206, 0.0408, 0.6624], ["Sc", 0.6614, 0.7681, 0.8491], ["Sc", 0.6972, 0.1, 0.8283], ["O", 0.1398, 0.459, 0.7921], ["O", 0.4561, 0.8651, 0.6411], ["Sc", 0.7463, 0.4475, 0.83], ["O", 0.6372, 0.7398, 0.4743], ["O", 0.979, 0.9301, 0.7718], ["O", 0.7213, 0.6031, 0.8636], ["Sc", 0.9486, 0.9122, 0.5208], ["Sc", 0.581, 0.8052, 0.6868], ["O", 0.0167, 0.2924, 0.8331], ["Sc", 0.1986, 0.3294, 0.8376], ["Sc", 0.8531, 0.5816, 0.7059], ["O", 0.5324, 0.1898, 0.8563], ["O", 0.3653, 0.3573, 0.9793], ["O", 0.5552, 0.9916, 0.4827], ["O", 0.8678, 0.3829, 0.4584], ["Sc", 0.875, 0.6542, 0.9041], ["O", 0.8761, 0.8619, 0.4601], ["O", 0.7635, 0.5596, 0.9434], ["Sc", 0.5101, 0.746, 0.5936], ["Sc", 0.1144, 0.1485, 0.5187], ["Sc", 0.5269, 0.2863, 0.8021], ["O", 0.5616, 0.1464, 0.6555], ["O", 0.2798, 0.2479, 0.8907], ["Sc", 0.3113, 0.4768, 0.5882], ["Sc", 0.2244, 0.8889, 0.5595], ["Sc", 0.3072, 0.7467, 0.6562], ["O", 0.8424, 0.4671, 0.7758], ["O", 0.4046, 0.8229, 0.5497], ["Sc", 0.3687, 0.3531, 0.7345], ["O", 0.0168, 0.6977, 0.946], ["O", 0.3624, 0.5261, 0.7551], ["Sc", 0.8307, 0.9651, 0.917], ["Sc", 0.1536, 0.6285, 0.9121], ["O", 0.7795, 0.2402, 0.7108], ["O", 0.3916, 0.6226, 0.6174], ["O", 0.8005, 0.9952, 0.5445], ["Sc", 0.5286, 0.9175, 0.7759], ["O", 0.6664, 0.5282, 0.7128], ["O", 0.2493, 0.5381, 0.536], ["O", 0.4055, 0.3236, 0.6001], ["O", 0.6295, 0.6591, 0.5608], ["Sc", 0.4993, 0.0032, 0.9417], ["O", 0.2334, 0.4823, 0.8706], ["O", 0.0144, 0.6058, 0.8689], ["O", 0.2398, 0.728, 0.8685], ["O", 0.15, 0.2453, 0.4667], ["O", 0.5338, 0.7537, 0.892], ["O", 0.6285, 0.4376, 0.6219], ["Sc", 0.8064, 0.8702, 0.7578], ["Sc", 0.8278, 0.3276, 0.5228], ["O", 0.9038, 0.7484, 0.7216], ["Sc", 0.188, 0.5585, 0.7362], ["O", 0.0896, 0.2227, 0.6616], ["Sc", 0.3587, 0.1024, 0.845], ["Sc", 0.5881, 0.2612, 0.6069], ["O", 0.5183, 0.4302, 0.907], ["Sc", 0.7448, 0.556, 0.6033], ["O", 0.2076, 0.8704, 0.6215], ["Sc", 0.1611, 0.1667, 0.7151], ["Sc", 0.2203, 0.3954, 0.4954], ["Sc", 0.5983, 0.5911, 0.9161], ["Sc", 0.9, 0.1073, 0.7011], ["O", 0.7176, 0.2179, 0.4849], ["O", 0.8851, 0.5172, 0.6478], ["O", 0.247, 0.5354, 0.9517], ["O", 0.8064, 0.8133, 0.8868], ["O", 0.398, 0.8969, 0.9809], ["O", 0.7394, 0.1176, 0.8939], ["Sc", 0.4688, 0.8235, 0.4913], ["O", 0.1972, 0.3621, 0.7128], ["Sc", 0.8844, 0.1148, 0.5822]]}, "definitions": "The barrier for holes is the channel's valence edge less the insulator's, and that for electrons is the insulator's conduction edge less the channel's. By our own rule, the glass's valence edge passes over one filled level for every 20 anions, which in oxides usually puts it 0.2 to 0.7 eV under the highest, and with nitrogen can put it further. Its conduction edge passes over up to as many empty levels that are spread over fewer than ten atoms.", "run_times": ["r²SCAN and HSE06 on the channel's crystal in our DFT code (8 atoms): 49 s on 16 vCPUs (AMD EPYC).", "melt, quench and vibrations of the glass with PET-MAD, 6 runs (105 atoms): 959 to 2,937 s each on 4 vCPUs (AMD EPYC, Intel Xeon).", "r²SCAN relaxation of the glass in our DFT code, 6 runs (105 atoms): 75 to 466 s each on 16 vCPUs (AMD EPYC, Intel Xeon).", "levels of the glass in our DFT code, once with HSE06 and twice with dielectric-dependent PBE0, 6 runs (105 atoms): 253 to 497 s each on 16 vCPUs (AMD EPYC).", "melt and quench of the insulator on the channel with PET-MAD, 10 runs (230 atoms): 582 to 1,174 s each on 16 vCPUs (AMD EPYC, Intel Xeon).", "r²SCAN relaxation of the stack in our DFT code, 10 runs (230 atoms): 200 to 709 s each on 16 vCPUs (AMD EPYC, Intel Xeon)."]}